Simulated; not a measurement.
{"formula": "SrSi7P10", "space_group": "P1", "property": "Pockels effect", "method": {"name": "r²SCAN perturbation theory for χ⁽²⁾, the Raman tensors, the Born charges and the vibrations at Γ, in a clamped cell at 0 K and at low optical frequency", "program": "The DFT code, with our own scripts for combining those by Veithen, Gonze and Ghosez's formula", "known_error": "In our tests on three crystals whose gaps in r²SCAN are under 1.5 eV, CdSe's r was 0.9 times the measured one, GaAs's 1.4 times, and CuCl's had the wrong sign."}, "notes": ["r is in Voigt's notation, with x along a and y in the plane of a and b. Symmetry gives the entries that aren't listed, and all change sign in the inverted crystal.", "Each largest value is over all polarisations of the light and directions of the field. The field's sense, which isn't given, is the one that makes r positive, and its parts' signs follow that.", "A field E changes the refractive index n by −n³rE/2.", "The electrons' and the ions' parts are given for the six largest entries only."], "structure": {"cell": {"a": 6.185, "b": 8.095, "c": 8.193, "alpha": 106.77, "beta": 99.14, "gamma": 105.19}, "sites": [["Sr", "1a", -0.0001, 0.0031, 0.0009], ["Si", "1a", 0.0431, 0.8233, 0.4481], ["Si", "1a", 0.2342, 0.5837, 0.0865], ["Si", "1a", 0.4197, 0.2963, 0.7406], ["Si", "1a", 0.4875, 0.6384, 0.5226], ["Si", "1a", 0.5702, 0.0096, 0.363], ["Si", "1a", 0.6662, 0.3803, 0.1713], ["Si", "1a", 0.9501, 0.4617, 0.6196], ["P", "1a", 0.1027, 0.3513, 0.8182], ["P", "1a", 0.2136, 0.7252, 0.6468], ["P", "1a", 0.28, 0.092, 0.4569], ["P", "1a", 0.3508, 0.4269, 0.2509], ["P", "1a", 0.443, 0.8462, 0.081], ["P", "1a", 0.5452, 0.1608, 0.9139], ["P", "1a", 0.6722, 0.5546, 0.7285], ["P", "1a", 0.7579, 0.9046, 0.5586], ["P", "1a", 0.8392, 0.2518, 0.3473], ["P", "1a", 0.9161, 0.6389, 0.1644]], "relaxed_in": "r²SCAN", "starting_structure": "a calculated one from the Open Quantum Materials Database"}, "values": {"largest_r_pm_per_V": 5.81, "largest_n3r_pm_per_V": 185, "largest_n3r_over_the_permittivity_along_the_field_pm_per_V": 10.8, "of_the_largest_r": {"light_polarised": "at θ = 71° from z and φ = 178° from x", "field": "at θ = 74° from z and φ = −170° from x", "electrons_part_pm_per_V": 4.73, "ions_part_pm_per_V": 1.08, "clamped_permittivity_along_the_field": 17.3, "vibrations_that_give_most": [{"frequency_cm-1": 50, "part_pm_per_V": 0.49, "kinetic_energy": "83% on Sr"}, {"frequency_cm-1": 147, "part_pm_per_V": 0.28, "kinetic_energy": "77% on P and 21% on Si"}, {"frequency_cm-1": 129, "part_pm_per_V": 0.26, "kinetic_energy": "64% on P and 36% on Si"}]}, "of_the_largest_n3r": {"light_polarised": "at θ = 55° from z and φ = −56° from x", "field": "at θ = 51° from z and φ = −79° from x", "refractive_index": 3.226, "r_pm_per_V": 5.51, "electrons_part_pm_per_V": 5.69, "ions_part_pm_per_V": -0.18, "vibrations_that_give_most": [{"frequency_cm-1": 58, "part_pm_per_V": -1.06, "kinetic_energy": "81% on Sr and 11% on P"}, {"frequency_cm-1": 50, "part_pm_per_V": 0.52, "kinetic_energy": "83% on Sr"}]}, "of_the_largest_n3r_over_the_permittivity": {"light_polarised": "at θ = 70° from z and φ = −178° from x", "field": "at θ = 75° from z and φ = 176° from x", "refractive_index": 3.16, "r_pm_per_V": 5.66, "electrons_part_pm_per_V": 4.78, "ions_part_pm_per_V": 0.88, "clamped_permittivity_along_the_field": 16.5, "vibrations_that_give_most": [{"frequency_cm-1": 50, "part_pm_per_V": 0.44, "kinetic_energy": "83% on Sr"}, {"frequency_cm-1": 67, "part_pm_per_V": -0.38, "kinetic_energy": "82% on Sr and 10% on P"}]}, "r_pm_per_V": {"r11": 4.54, "r32": 3.04, "r43": 2.59, "r13": -2.31, "r51": -2.27, "r62": -1.7, "r33": 1.7, "r23": -1.5, "r42": -1.44, "r12": 1.11, "r63": 0.98, "r22": 0.89, "r52": 0.75, "r41": 0.53, "r53": -0.4, "r31": 0.4, "r21": -0.33, "r61": 0.17}, "electrons_parts_pm_per_V": {"r11": 3.5, "r32": 2.94, "r43": 2.99, "r13": -2.37, "r51": -2.3, "r62": -1.69}, "ions_parts_pm_per_V": {"r11": 1.04, "r32": 0.1, "r43": -0.4, "r13": 0.06, "r51": 0.04, "r62": -0.01}, "refractive_indices_for_light_polarised": {"at θ = 78° from z and φ = 165° from x": 3.151, "at θ = 40° from z and φ = 60° from x": 3.158, "at θ = 53° from z and φ = −95° from x": 3.255}}, "ground_state": {"method": "r²SCAN", "program": "dft", "energy_above_hull_meV_per_atom": 0, "magnetic_order": "none"}, "notes_on_the_results": {"notes": ["The electrons' response keeps r²SCAN's own gap, which is about 1.2 eV on its k-mesh, though a mesh can miss the band edges. The cell is clamped, as above its acoustic resonances, so the part that a piezoelectric strain adds is left out.", "The remaining notes are on the crystal's structure and ground state.", "At its size, the gap in r²SCAN is typically 20 to 40% too narrow, by our tests, and can be under half the real one."]}, "run_times": {"this_property": ["r²SCAN DFPT Raman tensors and χ⁽²⁾ with their ground state (18 atoms, 36 k-points, 175-point k-mesh for the density and further k-points of its own for the field's response): 25 min on 16 vCPUs (AMD EPYC).", "r²SCAN DFPT Γ-point phonons, permittivity and Born charges with their ground state (18 atoms, 80 k-points, further k-points of its own for the field's response): 3.3 min on 16 vCPUs (AMD EPYC).", "Together these used 7.6 vCPU-hours."]}}